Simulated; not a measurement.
{"material": "amorphous SiO₂/largely crystalline HfO₂ with an oxide layer of 50% Ge and 50% V, at 3.6×10¹⁴ cations/cm²", "family": "thinner and thicker dipole layers between amorphous silica and largely crystalline hafnia", "design": {"dopant": "V", "codopant": "Ge", "share": 50, "cations": 4}, "added_cations_1e14_per_cm2": {"Ge": 1.81, "V": 1.81}, "method": "Learned potentials made this structure. NEP89 quenched the two films, and PET-MAD relaxed them, and then, with every mass set to 25 u, melted the middle of the stack at 5000 K, held it at 3200 K for 4.5 ps, cooled it to 1400 K in 9 ps and then to 100 K, and relaxed it. r²SCAN at 500 eV (PAW, Γ point, dipole correction) then relaxed it for up to 12 steps, towards 0.12 eV/Å. Atoms tagged 0 stayed where the potentials put them, and those tagged 2 moved as one body. The undoped stacks' and crystalline oxides' values were calculated beforehand in the DFT code, with the same PAW files. A threshold shift is the vacuum step of a blank, which is the same stack with a layer of HfO₂, less this stack's. The blank's layer has as many cations as this one. What HSE06 adds to the blank is taken from a blank with eight. No cell was tested for whether bonds still join the silica to the hafnia.", "check_against_measurements": "At this dose the method failed its check. With La, Al and Y, mean shifts from the blank were 0.165 V off, where predicting no shift gives 0.166, though the three came out in the measured order. From the stack with no layer, which wasn't the check's zero, they were 0.05 V off. The measured values were interpolated or scaled from other doses, and the other elements and quantities are unchecked at this one. No measured shift was compared for Ge. No measured shift was compared for V.", "limits": "There is no silicon channel, gate metal or fixed charge, and the layer was put at the interface by hand. The potentials have no explicit long-range electrostatics. PET-MAD's energies favour large dipoles more than r²SCAN's do, so it probably exaggerates differences between layers. The slab's free faces can set its gap. The melt's height is fixed by an assumed volume for each oxide, which the added thickness mostly repeats.", "note": "This is one small glass. Its step scatters from glass to glass by 0.6 to 1.2 V, depending on the layer, so only the mean of many is a prediction. A state's shares are as the DFT code divides it among the atoms, and another division would give other shares.", "zero_of_the_shifts": "The blank only adds HfO₂ to HfO₂, which should shift nothing, yet its vacuum step lies 0.21 ± 0.05 V from that of the stack with no layer, for an unknown cause. So the zero of these shifts is unsure by about that much, and those from the blank were mostly more negative than the measured ones. This layer's mean shift is negative from the blank and positive from the stack with no layer, so the calculation doesn't show which way it moves a threshold.", "threshold_shift_of_all_cells_V": {"mean": -0.14, "standard_error": 0.072, "cells": 121, "mean_from_the_stack_with_no_layer": 0.063}, "r2SCAN": {"vacuum_step_hafnia_less_silica_eV": -1.56, "slab_gap_eV": 1.787, "highest_filled_state_shares": {"O": 0.49, "Si": 0.02, "Hf": 0.0, "Ge": 0.48, "V": 0.01}, "lowest_empty_state_shares": {"O": 0.25, "Si": 0.01, "Hf": 0.02, "Ge": 0.0, "V": 0.72}, "threshold_shift_V": -0.431, "largest_force_left_eV_per_angstrom": 0.049, "dopants": {"Ge": {"effective_coordination_number": 2.98, "oxygen_bond_angstrom": 1.774, "share_of_its_oxygens_on_Si": 0.5, "share_of_its_oxygens_on_Hf": 0.33}, "V": {"effective_coordination_number": 3.76, "oxygen_bond_angstrom": 1.731, "share_of_its_oxygens_on_Si": 0.33, "share_of_its_oxygens_on_Hf": 0.56}}, "Si_O_Si_bridges": 43, "oxygens_on_one_Si": 10, "O_O_bonds": 1}, "structure_from_the_learned_potentials": {"cell_angstrom": [10.5, 10.5, 28.0], "elements": "O O O Si O Si O Si O O O Si Si O Si O Si O O Si O O O Si Si O O O Si Si O Si O Si O Si O Si O Si O O Si O Si O O O O Si O O O O O O O O O O Si O Si O Si O O O O O Si O Hf Hf O Hf O O O O O O Hf O Hf Hf O Hf O Hf O O O O O Hf Hf Hf O O Hf O Hf O O O O Hf Hf O O O Hf O O O Hf O O Hf O O O Hf O O O O O O Hf O Hf O O O Hf O O Hf O O Hf O O O O O O O O Ge V Ge O O V", "tags": "1110100110100011111010010000001110010101011001001011010100111100100011102221121221221211112211121112121211212121221211222122212121112122121212211111111111111", "positions_angstrom": [[2.55, 6.167, 10.141], [5.26, 0.987, 12.58], [4.753, 0.54, 9.985], [3.048, 6.274, 8.542], [5.502, 5.311, 9.509], [3.704, 4.766, 6.076], [3.866, 1.414, 7.587], [4.352, 0.605, 13.882], [0.675, 9.66, 13.177], [5.513, 8.206, 5.462], [2.098, 3.811, 10.319], [8.765, 9.824, 6.394], [5.03, 0.634, 8.403], [2.208, 0.648, 5.638], [2.13, 9.354, 12.594], [5.329, 0.462, 15.137], [5.58, 6.899, 9.058], [8.616, 9.286, 14.103], [8.55, 1.585, 9.942], [8.962, 6.721, 6.585], [4.425, 6.753, 12.019], [8.94, 5.704, 7.865], [10.147, 10.12, 5.55], [2.861, 6.51, 11.725], [7.987, 1.631, 8.381], [7.657, 6.452, 5.615], [0.04, 3.918, 9.022], [5.44, 9.821, 7.512], [5.764, 9.775, 5.905], [8.961, 4.293, 8.662], [3.358, 9.844, 13.535], [7.78, 7.934, 14.062], [1.798, 1.314, 9.224], [3.611, 1.467, 5.986], [2.461, 5.691, 5.473], [6.019, 6.905, 11.792], [8.666, 0.412, 7.584], [9.718, 1.012, 10.92], [1.766, 6.825, 7.72], [1.208, 10.31, 9.183], [6.324, 6.992, 7.659], [7.928, 4.344, 9.926], [4.785, 1.662, 11.186], [6.371, 1.542, 8.454], [6.106, 6.777, 6.053], [9.164, 0.6, 12.39], [8.414, 3.063, 7.732], [5.112, 5.533, 5.65], [2.256, 9.273, 9.947], [1.471, 6.856, 6.111], [6.272, 7.611, 10.331], [10.337, 10.266, 10.053], [4.819, 0.511, 5.31], [2.189, 5.408, 12.753], [8.879, 8.308, 6.99], [0.632, 4.371, 15.043], [3.632, 4.993, 7.697], [3.628, 3.132, 5.664], [2.436, 10.11, 11.144], [0.452, 2.037, 11.287], [9.801, 10.348, 13.706], [6.741, 7.888, 12.833], [1.202, 9.896, 6.056], [1.726, 8.403, 5.577], [6.424, 4.417, 10.534], [1.096, 9.805, 7.661], [4.09, 7.516, 8.74], [7.354, 10.024, 5.578], [5.705, 2.992, 10.855], [3.239, 2.003, 11.449], [1.915, 2.252, 10.553], [10.402, 6.494, 5.844], [4.156, 9.357, 22.256], [9.413, 9.352, 22.268], [5.303, 0.604, 22.69], [3.149, 9.394, 18.495], [1.774, 0.69, 18.899], [0.377, 2.352, 20.872], [7.034, 7.593, 19.0], [5.628, 5.856, 20.871], [5.299, 4.107, 22.686], [4.298, 7.617, 18.851], [4.152, 5.854, 22.256], [8.159, 2.352, 20.685], [5.785, 0.509, 17.099], [1.494, 0.604, 21.154], [4.281, 4.064, 18.837], [5.77, 7.653, 17.347], [9.631, 7.512, 18.701], [8.478, 5.872, 18.67], [0.38, 9.354, 20.873], [8.154, 5.856, 20.685], [1.767, 9.385, 16.98], [1.902, 2.468, 16.718], [1.687, 3.9, 18.969], [1.489, 7.603, 21.15], [5.777, 4.121, 17.477], [3.07, 2.322, 18.583], [4.676, 5.87, 17.075], [2.863, 0.609, 22.629], [0.286, 0.47, 16.955], [0.056, 7.598, 22.684], [3.226, 5.891, 18.582], [5.298, 7.604, 22.687], [7.041, 9.408, 17.107], [1.402, 6.968, 15.101], [8.117, 0.604, 22.647], [8.431, 9.327, 18.544], [4.153, 2.354, 22.258], [1.681, 5.79, 17.301], [2.902, 5.851, 20.667], [3.247, 4.594, 15.13], [1.49, 4.102, 21.151], [2.908, 9.365, 20.669], [10.232, 0.645, 15.03], [5.634, 9.357, 20.877], [8.387, 2.273, 18.551], [6.587, 5.379, 11.853], [2.859, 4.105, 22.625], [9.411, 2.35, 22.268], [0.374, 5.851, 20.868], [9.525, 4.164, 18.758], [8.114, 7.605, 22.642], [6.744, 4.105, 21.167], [0.056, 4.101, 22.686], [7.005, 4.105, 19.071], [2.906, 2.352, 20.668], [6.913, 2.348, 17.146], [2.86, 7.606, 22.619], [7.058, 0.592, 19.027], [0.644, 7.65, 17.21], [9.766, 9.19, 16.905], [9.408, 5.85, 22.267], [2.097, 7.815, 12.221], [8.113, 4.103, 22.641], [8.163, 9.362, 20.686], [0.434, 4.075, 17.278], [0.06, 0.601, 22.689], [1.783, 7.699, 18.952], [6.748, 0.605, 21.171], [4.547, 9.22, 16.995], [5.633, 2.354, 20.878], [6.743, 7.605, 21.168], [3.261, 1.818, 14.201], [4.322, 0.694, 18.537], [9.624, 5.808, 16.704], [9.547, 0.524, 18.627], [9.853, 2.373, 17.071], [7.69, 4.394, 15.067], [6.958, 7.394, 15.392], [4.439, 2.63, 16.727], [0.594, 4.762, 10.542], [8.199, 5.82, 15.534], [3.176, 2.894, 15.518], [8.819, 6.65, 14.082], [7.133, 5.766, 17.153], [1.783, 5.452, 14.504]]}, "structure_after_r2SCAN": {"cell_angstrom": [10.5, 10.5, 28.0], "elements": "O O O Si O Si O Si O O O Si Si O Si O Si O O Si O O O Si Si O O O Si Si O Si O Si O Si O Si O Si O O Si O Si O O O O Si O O O O O O O O O O Si O Si O Si O O O O O Si O Hf Hf O Hf O O O O O O Hf O Hf Hf O Hf O Hf O O O O O Hf Hf Hf O O Hf O Hf O O O O Hf Hf O O O Hf O O O Hf O O Hf O O O Hf O O O O O O Hf O Hf O O O Hf O O Hf O O Hf O O O O O O O O Ge V Ge O O V", "tags": "1110100110100011111010010000001110010101011001001011010100111100100011102221121221221211112211121112121211212121221211222122212121112122121212211111111111111", "positions_angstrom": [[2.585, 6.105, 10.125], [5.31, 0.884, 12.516], [4.747, 0.511, 9.972], [3.048, 6.274, 8.542], [5.497, 5.295, 9.502], [3.704, 4.766, 6.076], [3.866, 1.414, 7.587], [4.445, 0.389, 13.803], [0.756, 9.62, 13.153], [5.513, 8.206, 5.462], [2.084, 3.764, 10.345], [8.765, 9.824, 6.394], [5.03, 0.634, 8.403], [2.208, 0.648, 5.638], [2.176, 9.236, 12.545], [5.451, 0.236, 15.03], [5.576, 6.884, 9.051], [8.724, 9.12, 14.056], [8.566, 1.565, 9.94], [8.962, 6.721, 6.585], [4.427, 6.789, 12.008], [8.94, 5.704, 7.865], [10.147, 10.12, 5.55], [2.886, 6.448, 11.698], [7.987, 1.631, 8.381], [7.657, 6.452, 5.615], [0.04, 3.918, 9.022], [5.44, 9.821, 7.512], [5.764, 9.775, 5.905], [8.961, 4.293, 8.662], [3.47, 9.616, 13.454], [7.877, 7.779, 13.997], [1.819, 1.284, 9.245], [3.611, 1.467, 5.986], [2.461, 5.691, 5.473], [6.026, 6.882, 11.772], [8.666, 0.412, 7.584], [9.721, 0.956, 10.914], [1.766, 6.825, 7.72], [1.226, 10.283, 9.183], [6.324, 6.992, 7.659], [7.918, 4.329, 9.92], [4.788, 1.62, 11.174], [6.371, 1.542, 8.454], [6.106, 6.777, 6.053], [9.177, 0.501, 12.375], [8.414, 3.063, 7.732], [5.112, 5.533, 5.65], [2.281, 9.224, 9.906], [1.471, 6.856, 6.111], [6.29, 7.585, 10.317], [10.357, 10.224, 10.047], [4.819, 0.511, 5.31], [2.315, 5.29, 12.722], [8.879, 8.308, 6.99], [0.769, 4.191, 14.933], [3.632, 4.993, 7.697], [3.628, 3.132, 5.664], [2.488, 10.025, 11.119], [0.453, 1.975, 11.303], [9.849, 10.24, 13.663], [6.782, 7.825, 12.821], [1.202, 9.896, 6.056], [1.726, 8.403, 5.577], [6.412, 4.389, 10.522], [1.096, 9.805, 7.661], [4.09, 7.516, 8.74], [7.354, 10.024, 5.578], [5.689, 2.966, 10.851], [3.244, 1.952, 11.474], [1.916, 2.207, 10.58], [10.402, 6.494, 5.844], [4.294, 9.119, 22.13], [9.55, 9.114, 22.142], [5.44, 0.366, 22.564], [3.281, 9.165, 18.366], [1.902, 0.466, 18.782], [0.514, 2.114, 20.745], [7.16, 7.338, 18.858], [5.766, 5.618, 20.745], [5.436, 3.869, 22.559], [4.428, 7.394, 18.728], [4.29, 5.615, 22.129], [8.296, 2.114, 20.559], [5.918, 0.283, 16.985], [1.631, 0.366, 21.027], [4.418, 3.826, 18.73], [5.895, 7.43, 17.212], [9.763, 7.285, 18.596], [8.6, 5.654, 18.532], [0.517, 9.116, 20.746], [8.292, 5.618, 20.558], [1.899, 9.17, 16.861], [2.029, 2.282, 16.617], [1.823, 3.686, 18.856], [1.626, 7.365, 21.023], [5.908, 3.882, 17.363], [3.202, 2.1, 18.465], [4.819, 5.637, 16.97], [3.0, 0.371, 22.502], [0.412, 0.249, 16.874], [0.193, 7.36, 22.557], [3.367, 5.662, 18.46], [5.436, 7.366, 22.56], [7.173, 9.186, 16.989], [1.536, 6.813, 15.033], [8.254, 0.366, 22.52], [8.564, 9.092, 18.421], [4.291, 2.115, 22.132], [1.845, 5.554, 17.158], [3.039, 5.612, 20.54], [3.402, 4.368, 15.012], [1.628, 3.864, 21.024], [3.045, 9.127, 20.542], [10.26, 0.521, 15.001], [5.771, 9.119, 20.75], [8.519, 2.057, 18.434], [6.552, 5.342, 11.848], [2.997, 3.867, 22.498], [9.548, 2.112, 22.141], [0.511, 5.613, 20.741], [9.66, 3.966, 18.65], [8.251, 7.367, 22.515], [6.882, 3.867, 21.041], [0.193, 3.863, 22.559], [7.138, 3.875, 18.949], [3.044, 2.114, 20.541], [7.056, 2.123, 17.022], [2.997, 7.368, 22.492], [7.183, 0.363, 18.905], [0.773, 7.429, 17.083], [9.902, 8.965, 16.797], [9.546, 5.612, 22.14], [2.023, 7.702, 12.159], [8.25, 3.865, 22.515], [8.3, 9.124, 20.559], [0.561, 3.869, 17.173], [0.198, 0.363, 22.562], [1.921, 7.456, 18.819], [6.886, 0.367, 21.044], [4.678, 8.991, 16.874], [5.77, 2.116, 20.751], [6.881, 7.367, 21.042], [3.313, 1.546, 14.16], [4.447, 0.469, 18.409], [9.773, 5.622, 16.582], [9.667, 0.293, 18.523], [10.0, 2.162, 17.01], [7.965, 4.156, 14.873], [7.092, 7.175, 15.316], [4.572, 2.402, 16.611], [0.587, 4.725, 10.555], [8.36, 5.594, 15.391], [3.299, 2.682, 15.418], [8.901, 6.489, 13.94], [7.286, 5.469, 16.98], [1.93, 5.282, 14.463]]}, "run_times": ["melt and quench of 2 cells with the learned potential PET-MAD, 64 runs (157 atoms): 1,964 to 4,456 s each on 4 vCPUs (AMD EPYC, Intel Xeon).", "r²SCAN relaxation, 128 runs (157 atoms): 90 to 927 s each on 16 vCPUs (AMD EPYC, Intel Xeon).", "HSE06 single point, 4 runs (157 atoms): 409 to 701 s each on 16 vCPUs (AMD EPYC)."]}